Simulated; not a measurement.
{"material": "amorphous Ge₀.₉Mg₀.₁O₁.₉ on Ga₂AsP", "family": "amorphous insulators on silicon, germanium and other cubic channels", "design": {"channel": "Ga2AsP", "host": "Ge", "guest": "Mg", "share": 0.1, "nitrogen": 0}, "what": "one periodic stack of amorphous Ge₀.₉Mg₀.₁O₁.₉ and Ga₂AsP(001), with two interfaces", "formula": "Ga48Mg5As20Ge43O103P20", "method": "A stack is periodic, with two abrupt interfaces on Ga₂AsP(001), and has no native oxide, interlayer, hydrogen or fixed charge. Both of the channel's faces end in Ga. The insulator has just enough extra anions to take the electrons of the faces' cut bonds. The channel is an unstrained, ordered cell of eight atoms, and not a random alloy. The insulator was melted and quenched between the faces by the learned potential PET-MAD, with every mass set to 25 u, under restraints that keep the channel whole, its back bonds free of anions, the anions apart and the film unpolarised. Then r²SCAN relaxed it for up to about eight steps at one k-point, with the channel's inner planes held, and lined up the two sides by the potentials at their atoms. The insulator's edges are medians over 6 cells of the glass alone, which PET-MAD quenched and r²SCAN relaxed. They are from PBE0 with 1/ε∞ of exact exchange, in one snapshot of PET-MAD's zero-point and 300 K vibrations. The channel's edges are HSE06's at r²SCAN's lattice, with the valence edge raised as spin–orbit coupling raises r²SCAN's. The code is our DFT code, but for the channel's lattice and spin–orbit shift and the glass's ε∞, which are VASP's.", "check_against_measurements": {"summary": "This method failed its check, against internal photoemission from one group on 12 channels and photoemission from seven groups on silicon. Between channels, a change in the insulator's conduction edge over the channel's valence edge was 0.68 eV off (root mean square), where 0.5 was allowed and predicting no change gives 0.70. A change of insulator was 0.69 eV off for electrons, against 0.64, and 0.87 for holes, against 0.92. Without silica, both were about twice as far off as predicting no change. Against internal photoemission, the conduction edges of insulators other than silica lay 0.5 eV too low on silicon, on average, and 0.5 eV too high on germanium. Barriers for holes were 0.7 eV too high on average, and Al₂O₃'s and HfO₂'s on silicon 0.9 to 2.3 eV too high. Nine of the alloy channels weren't compared, SiGe among them. The channel's gap, which the barrier for electrons subtracts, is unchecked, as are the density, the permittivity and the bonds.", "properties": {}}, "caveats": ["The potential feels no long-range field, and it sets where the ions near the interface end up, and so the interface's dipole. Melting eight pairs again in r²SCAN moved their mean barriers by up to 0.7 eV, and the standard errors leave that out.", "A stack has a gap if r²SCAN gives it over 0.3 eV at its one k-point. The others are averaged in, and the mean is unsound if they are the majority.", "By our own rule, a cell is partly crystallised if its cations' strongest Bragg peak is over half a perfect crystal's. Glassy ones have 0.15 to 0.4 of it, and some lie between.", "The hybrid's gaps of these glasses can miss those of real films by about 2 eV either way. Silica's is 9.9 eV against a measured 8.9 (Afanas'ev and Stesmans, 2000)."], "this_stack": {"electron_barrier_ev": -0.144, "hole_barrier_ev": 4.611, "r2scan_gap_at_one_k_point_ev": 1.173}, "mean_of_all_stacks": {"electron_barrier_ev": -0.108, "hole_barrier_ev": 4.573, "percent_with_a_gap": 100.0}, "partly_crystallised": false, "strongest_bragg_peak_of_the_cations": 0.149, "mean_atom_of_the_channel_faces": {"bonds_to_insulator_anions": 2.0, "bonds_to_insulator_cations": 0.062, "bonds_along_the_face": 0.0, "share_with_under_four_bonds": 0.0}, "largest_force_left_ev_angstrom": 0.054, "quench_ps": 14.4, "structure_from_learned_potential": {"lattice_angstrom": [[11.115, 0.0, 0.0], [0.0, 11.115, 0.0], [0.0, 0.0, 33.95]], "sites_fractional": [["Ga", 0.9789, 0.9847, 0.4084], ["Ga", 0.29, 0.2698, 0.4056], ["Ga", 0.0126, 0.461, 0.4158], ["Ga", 0.2685, 0.7927, 0.4157], ["Ga", 0.4975, 0.9707, 0.4011], ["Ga", 0.7677, 0.2483, 0.4162], ["Ga", 0.4845, 0.4802, 0.4108], ["Ga", 0.7538, 0.7755, 0.4037], ["P", 0.1351, 0.3705, 0.3678], ["As", 0.3806, 0.1202, 0.3656], ["P", 0.1225, 0.8754, 0.3706], ["As", 0.3699, 0.6301, 0.3736], ["P", 0.6316, 0.3706, 0.3735], ["As", 0.8775, 0.1305, 0.3673], ["P", 0.6277, 0.8692, 0.3586], ["As", 0.8894, 0.6213, 0.3761], ["Ga", 0.009, 0.2518, 0.3268], ["Ga", 0.2411, 0.0009, 0.3279], ["Ga", 0.0055, 0.7467, 0.3294], ["Ga", 0.2484, 0.5073, 0.3286], ["Ga", 0.5101, 0.252, 0.3284], ["Ga", 0.7477, 0.0055, 0.3255], ["Ga", 0.4982, 0.7405, 0.3265], ["Ga", 0.7505, 0.5012, 0.3317], ["P", 0.125, 0.125, 0.2865], ["As", 0.375, 0.375, 0.2865], ["P", 0.125, 0.625, 0.2865], ["As", 0.375, 0.875, 0.2865], ["P", 0.625, 0.125, 0.2865], ["As", 0.875, 0.375, 0.2865], ["P", 0.625, 0.625, 0.2865], ["As", 0.875, 0.875, 0.2865], ["Ga", 0.0044, 0.0, 0.2455], ["Ga", 0.2456, 0.25, 0.2455], ["Ga", 0.0044, 0.5, 0.2455], ["Ga", 0.2456, 0.75, 0.2455], ["Ga", 0.5044, 0.0, 0.2455], ["Ga", 0.7456, 0.25, 0.2455], ["Ga", 0.5044, 0.5, 0.2455], ["Ga", 0.7456, 0.75, 0.2455], ["P", 0.125, 0.375, 0.2046], ["As", 0.375, 0.125, 0.2046], ["P", 0.125, 0.875, 0.2046], ["As", 0.375, 0.625, 0.2046], ["P", 0.625, 0.375, 0.2046], ["As", 0.875, 0.125, 0.2046], ["P", 0.625, 0.875, 0.2046], ["As", 0.875, 0.625, 0.2046], ["Ga", 0.0044, 0.25, 0.1637], ["Ga", 0.2456, 0.0, 0.1637], ["Ga", 0.0044, 0.75, 0.1637], ["Ga", 0.2456, 0.5, 0.1637], ["Ga", 0.5044, 0.25, 0.1637], ["Ga", 0.7456, 0.0, 0.1637], ["Ga", 0.5044, 0.75, 0.1637], ["Ga", 0.7456, 0.5, 0.1637], ["P", 0.125, 0.125, 0.1228], ["As", 0.375, 0.375, 0.1228], ["P", 0.125, 0.625, 0.1228], ["As", 0.375, 0.875, 0.1228], ["P", 0.625, 0.125, 0.1228], ["As", 0.875, 0.375, 0.1228], ["P", 0.625, 0.625, 0.1228], ["As", 0.875, 0.875, 0.1228], ["Ga", 0.0076, 0.0026, 0.0821], ["Ga", 0.2484, 0.2477, 0.0793], ["Ga", 0.0076, 0.4985, 0.0801], ["Ga", 0.2454, 0.7509, 0.0793], ["Ga", 0.496, 0.0097, 0.0832], ["Ga", 0.739, 0.2593, 0.0835], ["Ga", 0.5035, 0.5052, 0.0793], ["Ga", 0.739, 0.7513, 0.082], ["P", 0.1233, 0.3695, 0.0375], ["As", 0.3704, 0.1185, 0.0372], ["P", 0.1298, 0.8884, 0.0391], ["As", 0.3787, 0.6303, 0.0375], ["P", 0.6326, 0.3807, 0.0366], ["As", 0.8672, 0.1323, 0.0471], ["P", 0.6149, 0.8822, 0.0459], ["As", 0.8679, 0.6225, 0.0399], ["Ga", 0.9712, 0.2553, 0.0009], ["Ga", 0.2533, 0.9879, 0.9818], ["Ga", 0.973, 0.7841, 0.0092], ["Ga", 0.2569, 0.4904, 0.9986], ["Ga", 0.5395, 0.2144, 0.0045], ["Ga", 0.7343, 0.0087, 0.0081], ["Ga", 0.4781, 0.7983, 0.9991], ["Ga", 0.7703, 0.486, 0.9921], ["O", 0.9965, 0.5561, 0.9143], ["O", 0.4815, 0.742, 0.7528], ["Ge", 0.8961, 0.2766, 0.7068], ["O", 0.1078, 0.3233, 0.9347], ["Ge", 0.6083, 0.0284, 0.8085], ["O", 0.8092, 0.9793, 0.6438], ["O", 0.7452, 0.0699, 0.5587], ["Mg", 0.7128, 0.2275, 0.5332], ["O", 0.3819, 0.7111, 0.6759], ["O", 0.3596, 0.8166, 0.524], ["O", 0.0126, 0.8285, 0.8463], ["O", 0.0995, 0.8726, 0.5362], ["Ge", 0.8824, 0.8468, 0.6464], ["O", 0.941, 0.649, 0.7597], ["O", 0.5176, 0.174, 0.7254], ["O", 0.5437, 0.5593, 0.8249], ["O", 0.6748, 0.9747, 0.8511], ["O", 0.2662, 0.7984, 0.8204], ["Ge", 0.3946, 0.6682, 0.6266], ["O", 0.4821, 0.5845, 0.9337], ["Ge", 0.9362, 0.4946, 0.7615], ["O", 0.7641, 0.2769, 0.5886], ["O", 0.5193, 0.3679, 0.664], ["O", 0.6357, 0.3865, 0.7433], ["O", 0.5799, 0.3353, 0.9369], ["O", 0.0343, 0.2275, 0.7268], ["Ge", 0.9098, 0.527, 0.5588], ["Ge", 0.6215, 0.6603, 0.9342], ["O", 0.5254, 0.1637, 0.8818], ["O", 0.8677, 0.4074, 0.7978], ["O", 0.1858, 0.715, 0.8962], ["Ge", 0.1306, 0.1156, 0.4811], ["O", 0.7812, 0.5896, 0.4736], ["O", 0.564, 0.6294, 0.6117], ["O", 0.6301, 0.7503, 0.4382], ["O", 0.7414, 0.7733, 0.7257], ["O", 0.799, 0.58, 0.8506], ["Ge", 0.984, 0.8001, 0.5611], ["O", 0.8367, 0.8287, 0.5451], ["Ge", 0.4314, 0.8824, 0.5645], ["Ge", 0.1485, 0.7453, 0.8474], ["O", 0.3, 0.3904, 0.5157], ["O", 0.7869, 0.1587, 0.4637], ["O", 0.3886, 0.8912, 0.429], ["Ge", 0.9785, 0.4048, 0.9245], ["O", 0.5882, 0.8768, 0.5702], ["Ge", 0.0944, 0.6632, 0.9343], ["O", 0.1012, 0.4558, 0.7607], ["O", 0.6116, 0.7732, 0.9678], ["Ge", 0.6302, 0.6432, 0.4742], ["O", 0.9979, 0.7763, 0.9535], ["O", 0.2033, 0.2308, 0.451], ["O", 0.2412, 0.6651, 0.7458], ["Ge", 0.3847, 0.6557, 0.7235], ["Ge", 0.9909, 0.9429, 0.8126], ["O", 0.1049, 0.4663, 0.461], ["Mg", 0.3021, 0.9438, 0.7934], ["O", 0.6768, 0.3637, 0.8588], ["O", 0.0583, 0.1366, 0.8845], ["O", 0.3831, 0.032, 0.5682], ["Ge", 0.3608, 0.1402, 0.725], ["Ge", 0.4508, 0.4325, 0.9307], ["O", 0.1336, 0.0221, 0.8103], ["O", 0.7327, 0.5547, 0.945], ["O", 0.3643, 0.8765, 0.9722], ["Ge", 0.6889, 0.6075, 0.6479], ["O", 0.5071, 0.4672, 0.55], ["O", 0.3552, 0.3934, 0.9681], ["O", 0.0031, 0.6468, 0.5495], ["O", 0.5288, 0.5294, 0.4615], ["O", 0.3978, 0.4095, 0.882], ["O", 0.1635, 0.6056, 0.9749], ["Ge", 0.4371, 0.4492, 0.8337], ["O", 0.7682, 0.1665, 0.9007], ["O", 0.6312, 0.7256, 0.8868], ["Ge", 0.804, 0.0382, 0.8733], ["O", 0.89, 0.2588, 0.6557], ["Ge", 0.1748, 0.3535, 0.4882], ["Ge", 0.4677, 0.1615, 0.5728], ["Ge", 0.2024, 0.5722, 0.7851], ["Ge", 0.8096, 0.4366, 0.4815], ["Ge", 0.6046, 0.58, 0.5608], ["O", 0.8722, 0.378, 0.4366], ["O", 0.1875, 0.7745, 0.4626], ["O", 0.6825, 0.3598, 0.4949], ["Ge", 0.7272, 0.0152, 0.4547], ["O", 0.3743, 0.8076, 0.6054], ["O", 0.9981, 0.8288, 0.6112], ["O", 0.8301, 0.9135, 0.4282], ["O", 0.3773, 0.2734, 0.599], ["O", 0.4484, 0.0478, 0.8158], ["O", 0.4116, 0.5003, 0.7264], ["O", 0.9163, 0.4258, 0.5194], ["Ge", 0.8964, 0.783, 0.7358], ["O", 0.3124, 0.4855, 0.8056], ["O", 0.7787, 0.1884, 0.7246], ["O", 0.7854, 0.7212, 0.6375], ["O", 0.5311, 0.2186, 0.5313], ["O", 0.6002, 0.6874, 0.5231], ["O", 0.0203, 0.0404, 0.4565], ["O", 0.3174, 0.0047, 0.7414], ["Ge", 0.1359, 0.1533, 0.8412], ["Ge", 0.6457, 0.229, 0.7491], ["O", 0.2803, 0.1707, 0.8598], ["Ge", 0.66, 0.6502, 0.8436], ["O", 0.6698, 0.9339, 0.4938], ["O", 0.3973, 0.3592, 0.4337], ["O", 0.7462, 0.4625, 0.6487], ["Ge", 0.1344, 0.2914, 0.7604], ["O", 0.9179, 0.3566, 0.8794], ["O", 0.8907, 0.4326, 0.7169], ["Ge", 0.1203, 0.1568, 0.9331], ["Mg", 0.3457, 0.4314, 0.5707], ["O", 0.282, 0.2606, 0.7494], ["O", 0.6061, 0.5937, 0.6919], ["O", 0.8907, 0.3783, 0.9694], ["O", 0.09, 0.236, 0.5126], ["Ge", 0.839, 0.3677, 0.621], ["O", 0.2551, 0.1415, 0.9584], ["O", 0.896, 0.0556, 0.8308], ["O", 0.3393, 0.1694, 0.674], ["O", 0.943, 0.9019, 0.766], ["O", 0.8677, 0.9399, 0.9066], ["O", 0.5543, 0.1481, 0.6194], ["O", 0.4615, 0.3052, 0.8132], ["O", 0.756, 0.551, 0.5708], ["O", 0.1195, 0.9726, 0.9393], ["O", 0.9826, 0.1345, 0.9609], ["O", 0.6635, 0.1723, 0.7969], ["O", 0.6437, 0.1153, 0.9801], ["Ge", 0.6424, 0.2582, 0.8963], ["Ge", 0.819, 0.4262, 0.8474], ["O", 0.2447, 0.019, 0.4946], ["O", 0.9613, 0.8077, 0.6902], ["O", 0.6152, 0.9489, 0.7649], ["Ge", 0.6274, 0.7928, 0.7605], ["Ge", 0.9649, 0.9497, 0.9468], ["Mg", 0.4892, 0.3781, 0.497], ["Ge", 0.7143, 0.9263, 0.5432], ["Mg", 0.7462, 0.1126, 0.6152], ["Ge", 0.5481, 0.4521, 0.7065], ["O", 0.1025, 0.612, 0.8219], ["O", 0.6898, 0.7487, 0.8051], ["O", 0.9589, 0.45, 0.6008], ["O", 0.611, 0.0658, 0.4249], ["Ge", 0.4478, 0.2411, 0.646], ["O", 0.3181, 0.5484, 0.6104], ["O", 0.8721, 0.9193, 0.9887], ["Ge", 0.222, 0.8632, 0.503], ["Ge", 0.4257, 0.1837, 0.8435], ["O", 0.0955, 0.2698, 0.8097]]}, "structure_after_r2scan": {"lattice_angstrom": [[11.115, 0.0, 0.0], [0.0, 11.115, 0.0], [0.0, 0.0, 33.95]], "sites_fractional": [["Ga", 0.975, 0.9771, 0.4067], ["Ga", 0.2828, 0.2643, 0.4048], ["Ga", 0.0031, 0.4557, 0.4151], ["Ga", 0.2664, 0.7879, 0.4144], ["Ga", 0.4922, 0.9678, 0.401], ["Ga", 0.7555, 0.2361, 0.4164], ["Ga", 0.4782, 0.4723, 0.4097], ["Ga", 0.7489, 0.7678, 0.4017], ["P", 0.1308, 0.3686, 0.3677], ["As", 0.3771, 0.1168, 0.3655], ["P", 0.121, 0.8722, 0.3696], ["As", 0.3673, 0.6258, 0.3735], ["P", 0.6276, 0.3659, 0.3733], ["As", 0.8738, 0.1268, 0.3676], ["P", 0.6234, 0.8676, 0.3583], ["As", 0.8864, 0.6166, 0.3756], ["Ga", 0.0062, 0.2489, 0.3267], ["Ga", 0.2388, 0.9985, 0.3271], ["Ga", 0.0035, 0.7438, 0.3288], ["Ga", 0.2456, 0.5048, 0.3282], ["Ga", 0.5074, 0.249, 0.328], ["Ga", 0.7454, 0.0033, 0.3253], ["Ga", 0.4953, 0.7373, 0.3262], ["Ga", 0.7471, 0.4981, 0.3311], ["P", 0.125, 0.125, 0.2865], ["As", 0.375, 0.375, 0.2865], ["P", 0.125, 0.625, 0.2865], ["As", 0.375, 0.875, 0.2865], ["P", 0.625, 0.125, 0.2865], ["As", 0.875, 0.375, 0.2865], ["P", 0.625, 0.625, 0.2865], ["As", 0.875, 0.875, 0.2865], ["Ga", 0.0044, 0.0, 0.2455], ["Ga", 0.2456, 0.25, 0.2455], ["Ga", 0.0044, 0.5, 0.2455], ["Ga", 0.2456, 0.75, 0.2455], ["Ga", 0.5044, 0.0, 0.2455], ["Ga", 0.7456, 0.25, 0.2455], ["Ga", 0.5044, 0.5, 0.2455], ["Ga", 0.7456, 0.75, 0.2455], ["P", 0.125, 0.375, 0.2046], ["As", 0.375, 0.125, 0.2046], ["P", 0.125, 0.875, 0.2046], ["As", 0.375, 0.625, 0.2046], ["P", 0.625, 0.375, 0.2046], ["As", 0.875, 0.125, 0.2046], ["P", 0.625, 0.875, 0.2046], ["As", 0.875, 0.625, 0.2046], ["Ga", 0.0044, 0.25, 0.1637], ["Ga", 0.2456, 0.0, 0.1637], ["Ga", 0.0044, 0.75, 0.1637], ["Ga", 0.2456, 0.5, 0.1637], ["Ga", 0.5044, 0.25, 0.1637], ["Ga", 0.7456, 0.0, 0.1637], ["Ga", 0.5044, 0.75, 0.1637], ["Ga", 0.7456, 0.5, 0.1637], ["P", 0.125, 0.125, 0.1228], ["As", 0.375, 0.375, 0.1228], ["P", 0.125, 0.625, 0.1228], ["As", 0.375, 0.875, 0.1228], ["P", 0.625, 0.125, 0.1228], ["As", 0.875, 0.375, 0.1228], ["P", 0.625, 0.625, 0.1228], ["As", 0.875, 0.875, 0.1228], ["Ga", 0.0079, 0.0013, 0.0822], ["Ga", 0.248, 0.2477, 0.0804], ["Ga", 0.0058, 0.5, 0.0811], ["Ga", 0.2449, 0.7494, 0.0797], ["Ga", 0.4998, 0.0074, 0.0827], ["Ga", 0.7397, 0.2559, 0.0837], ["Ga", 0.505, 0.5028, 0.0798], ["Ga", 0.7403, 0.7498, 0.0822], ["P", 0.1224, 0.3697, 0.0399], ["As", 0.3801, 0.1282, 0.0371], ["P", 0.1307, 0.8873, 0.0381], ["As", 0.3783, 0.6269, 0.0383], ["P", 0.6346, 0.3784, 0.0364], ["As", 0.868, 0.1286, 0.0474], ["P", 0.6193, 0.8804, 0.0452], ["As", 0.8677, 0.6213, 0.0395], ["Ga", 0.9773, 0.2563, 0.0039], ["Ga", 0.2738, 0.9926, 0.9908], ["Ga", 0.9735, 0.7816, 0.0089], ["Ga", 0.2531, 0.4877, 0.0011], ["Ga", 0.5472, 0.219, 0.9998], ["Ga", 0.7393, 0.0077, 0.0068], ["Ga", 0.4818, 0.7896, 0.0013], ["Ga", 0.7725, 0.4824, 0.9921], ["O", 0.0028, 0.5318, 0.9099], ["O", 0.4648, 0.7004, 0.7524], ["Ge", 0.8752, 0.2626, 0.7069], ["O", 0.1066, 0.3003, 0.9296], ["Ge", 0.5805, 0.0079, 0.8041], ["O", 0.7812, 0.9546, 0.6422], ["O", 0.7353, 0.0479, 0.5542], ["Mg", 0.7074, 0.2056, 0.5275], ["O", 0.3665, 0.6962, 0.6743], ["O", 0.3351, 0.7968, 0.5246], ["O", 0.9977, 0.8126, 0.8461], ["O", 0.0773, 0.8568, 0.5338], ["Ge", 0.8616, 0.826, 0.645], ["O", 0.9217, 0.6301, 0.7605], ["O", 0.4922, 0.1505, 0.7234], ["O", 0.5235, 0.535, 0.8267], ["O", 0.6402, 0.9519, 0.8473], ["O", 0.2476, 0.7887, 0.8177], ["Ge", 0.3835, 0.6542, 0.6248], ["O", 0.4694, 0.5602, 0.9313], ["Ge", 0.9138, 0.4757, 0.7643], ["O", 0.7556, 0.2483, 0.5884], ["O", 0.5103, 0.3379, 0.6611], ["O", 0.6045, 0.3674, 0.7427], ["O", 0.5547, 0.3055, 0.9394], ["O", 0.0007, 0.2072, 0.733], ["Ge", 0.895, 0.5085, 0.558], ["Ge", 0.609, 0.6357, 0.9343], ["O", 0.5033, 0.1393, 0.8827], ["O", 0.8506, 0.3878, 0.8014], ["O", 0.1769, 0.7048, 0.8949], ["Ge", 0.1215, 0.1049, 0.4799], ["O", 0.7738, 0.5786, 0.4748], ["O", 0.5517, 0.6121, 0.6094], ["O", 0.6237, 0.7356, 0.4351], ["O", 0.7203, 0.747, 0.726], ["O", 0.776, 0.5597, 0.8515], ["Ge", 0.9656, 0.7828, 0.5598], ["O", 0.8153, 0.8024, 0.5453], ["Ge", 0.4126, 0.8687, 0.5623], ["Ge", 0.1355, 0.7326, 0.8464], ["O", 0.2895, 0.3771, 0.5141], ["O", 0.7795, 0.1474, 0.4662], ["O", 0.3846, 0.887, 0.4298], ["Ge", 0.9771, 0.3837, 0.9245], ["O", 0.5694, 0.8692, 0.5666], ["Ge", 0.0904, 0.6413, 0.9324], ["O", 0.0792, 0.4385, 0.7613], ["O", 0.6083, 0.7428, 0.9699], ["Ge", 0.6235, 0.6333, 0.4723], ["O", 0.9812, 0.7453, 0.9514], ["O", 0.1959, 0.2196, 0.4502], ["O", 0.2217, 0.6412, 0.7436], ["Ge", 0.3634, 0.6308, 0.7204], ["Ge", 0.9682, 0.9244, 0.8119], ["O", 0.0926, 0.4564, 0.4613], ["Mg", 0.2744, 0.9375, 0.792], ["O", 0.6545, 0.3397, 0.8621], ["O", 0.027, 0.1275, 0.8831], ["O", 0.3624, 0.0176, 0.5661], ["Ge", 0.3344, 0.1249, 0.7211], ["Ge", 0.4298, 0.4104, 0.9313], ["O", 0.1044, 0.0117, 0.8083], ["O", 0.7208, 0.529, 0.9432], ["O", 0.371, 0.8742, 0.9752], ["Ge", 0.6765, 0.579, 0.6444], ["O", 0.4959, 0.4511, 0.5476], ["O", 0.3395, 0.3794, 0.9705], ["O", 0.9893, 0.6289, 0.5507], ["O", 0.5213, 0.5203, 0.4608], ["O", 0.3749, 0.3844, 0.8827], ["O", 0.1621, 0.5997, 0.9743], ["Ge", 0.4155, 0.4263, 0.8346], ["O", 0.7466, 0.1339, 0.8996], ["O", 0.6105, 0.7066, 0.8875], ["Ge", 0.7702, 0.0057, 0.871], ["O", 0.8979, 0.2493, 0.6567], ["Ge", 0.1638, 0.3421, 0.4867], ["Ge", 0.4521, 0.1445, 0.5681], ["Ge", 0.1847, 0.553, 0.7842], ["Ge", 0.7983, 0.4241, 0.4797], ["Ge", 0.5928, 0.5643, 0.558], ["O", 0.8632, 0.3679, 0.4354], ["O", 0.1763, 0.7642, 0.4599], ["O", 0.6707, 0.3468, 0.4927], ["Ge", 0.7246, 0.0043, 0.453], ["O", 0.368, 0.7966, 0.6055], ["O", 0.9782, 0.8156, 0.6099], ["O", 0.8267, 0.9037, 0.4271], ["O", 0.3644, 0.2573, 0.5952], ["O", 0.424, 0.0323, 0.8132], ["O", 0.3858, 0.4749, 0.7188], ["O", 0.901, 0.4078, 0.5188], ["Ge", 0.8753, 0.7612, 0.7351], ["O", 0.2979, 0.4677, 0.8035], ["O", 0.748, 0.1763, 0.7176], ["O", 0.7753, 0.693, 0.6375], ["O", 0.522, 0.1995, 0.5278], ["O", 0.5904, 0.6759, 0.5217], ["O", 0.0116, 0.0278, 0.4561], ["O", 0.2854, 0.9937, 0.7393], ["Ge", 0.1128, 0.1374, 0.8422], ["Ge", 0.6198, 0.21, 0.7456], ["O", 0.2589, 0.1333, 0.8604], ["Ge", 0.6373, 0.6303, 0.8445], ["O", 0.6612, 0.9136, 0.4893], ["O", 0.3913, 0.3511, 0.4336], ["O", 0.7348, 0.4348, 0.6474], ["Ge", 0.1138, 0.2747, 0.7606], ["O", 0.8903, 0.3366, 0.884], ["O", 0.8634, 0.4157, 0.7201], ["Ge", 0.0944, 0.1277, 0.9333], ["Mg", 0.3343, 0.4179, 0.5682], ["O", 0.2566, 0.2499, 0.7432], ["O", 0.5893, 0.5679, 0.6878], ["O", 0.8994, 0.3808, 0.9716], ["O", 0.0813, 0.2245, 0.5119], ["Ge", 0.8315, 0.3412, 0.6199], ["O", 0.2362, 0.1069, 0.954], ["O", 0.865, 0.0286, 0.8299], ["O", 0.3198, 0.1502, 0.6697], ["O", 0.9205, 0.8797, 0.7656], ["O", 0.82, 0.894, 0.9025], ["O", 0.5358, 0.1243, 0.6153], ["O", 0.4367, 0.2819, 0.8144], ["O", 0.7416, 0.5329, 0.5713], ["O", 0.072, 0.9572, 0.9296], ["O", 0.9741, 0.1393, 0.9664], ["O", 0.6434, 0.1484, 0.7923], ["O", 0.6457, 0.1094, 0.9778], ["Ge", 0.6227, 0.2292, 0.8985], ["Ge", 0.7963, 0.4057, 0.851], ["O", 0.231, 0.0053, 0.4955], ["O", 0.9385, 0.791, 0.6897], ["O", 0.5806, 0.92, 0.7622], ["Ge", 0.6044, 0.7648, 0.76], ["Ge", 0.9338, 0.8978, 0.938], ["Mg", 0.4767, 0.3662, 0.493], ["Ge", 0.6985, 0.9055, 0.5389], ["Mg", 0.7209, 0.0835, 0.6105], ["Ge", 0.5274, 0.4293, 0.7026], ["O", 0.0904, 0.5975, 0.8216], ["O", 0.666, 0.7263, 0.8052], ["O", 0.946, 0.4293, 0.5993], ["O", 0.6104, 0.0635, 0.4238], ["Ge", 0.4309, 0.2178, 0.6419], ["O", 0.3071, 0.5342, 0.6086], ["O", 0.8627, 0.9029, 0.9849], ["Ge", 0.2025, 0.8497, 0.5012], ["Ge", 0.403, 0.1602, 0.8449], ["O", 0.0945, 0.2604, 0.8111]]}, "definitions": "The barrier for holes is the channel's valence edge less the insulator's, and that for electrons is the insulator's conduction edge less the channel's. By our own rule, the glass's valence edge passes over one filled level for every 20 anions, which in oxides usually puts it 0.2 to 0.7 eV under the highest, and with nitrogen can put it further. Its conduction edge passes over up to as many empty levels that are spread over fewer than ten atoms.", "run_times": ["r²SCAN and HSE06 on the channel's crystal in our DFT code (8 atoms): 49 s on 16 vCPUs (AMD EPYC).", "melt, quench and vibrations of the glass with PET-MAD, 6 runs (116 atoms): 2,576 to 3,053 s each on 4 vCPUs (AMD EPYC).", "r²SCAN relaxation of the glass in our DFT code, 6 runs (116 atoms): 198 to 528 s each on 16 vCPUs (AMD EPYC, Intel Xeon).", "levels of the glass in our DFT code, once with HSE06 and twice with dielectric-dependent PBE0, 6 runs (116 atoms): 455 to 645 s each on 16 vCPUs (AMD EPYC).", "melt and quench of the insulator on the channel with PET-MAD, 10 runs (239 atoms): 1,155 to 1,737 s each on 16 vCPUs (AMD EPYC).", "r²SCAN relaxation of the stack in our DFT code, 10 runs (239 atoms): 249 to 513 s each on 16 vCPUs (AMD EPYC, Intel Xeon)."]}